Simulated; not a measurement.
{"formula": "RhBe", "space_group": "Pm-3m", "property": "surface energy and work function", "of": {"face": "(1 1 1)", "termination": "half a plane of Rh, with Be at 0.80 Å beneath it as cut"}, "method": {"name": "r²SCAN on a slab", "program": "dft", "known_error": "In our r²SCAN tests, work functions were 0.2 eV too low on average and up to 0.7 (37 faces of 16 crystals), and five elements' mean surface energies within 21% of measurement; compounds' are untested."}, "notes": ["The surface stress is rough: in our test on one face of a metal, it went from 0.8 to 1.9 N/m with the mesh and the thickness.", "The cut leaves half of one plane on each side, and a face that ends in a whole plane can have very different values.", "The cut breaks 45.3 Rh–Be (2.39 Å), 22.7 Be–Be (2.76 Å) and 22.7 Rh–Rh (2.76 Å) bonds per nm², for the two new faces together.", "The slab is bare and stoichiometric. A learned potential (PET-OMat) chose its cut and starting positions, from which r²SCAN relaxed it. A reconstruction may have been missed, and no other thickness was tried."], "structure": {"cell": {"a": 2.764}, "sites": [["Rh", "1a", 0, 0, 0], ["Be", "1b", 0.5, 0.5, 0.5]], "relaxed_in": "r²SCAN", "starting_structure": "a calculated one from the Materials Project", "slab": {"atoms": 40, "thickness_A": 16.0, "surface_cell": {"a": 3.91, "b": 6.77, "gamma": 90.0}}}, "values": {"surface_energy_J_per_m2": 2.81, "work_function_eV": 4.41, "tensile_surface_stress_averaged_over_directions_N_per_m": 2.6, "outer_atoms_move_out_from_slab_middle_A": {"Rh": -0.08}}, "ground_state": {"method": "r²SCAN", "program": "dft", "energy_above_hull_meV_per_atom": 0, "magnetic_order": "none"}, "notes_on_the_results": {"notes": ["Another cut of this face gives 2.9 J/m², as the mean of its two sides."]}, "run_times": {"this_property": ["The learned potential PET-OMat, first guess at the structure, which DFT may not use (2 atoms): 10 s on 4 vCPUs (AMD EPYC).", "The learned potential PET-OMat, screening and relaxations of candidate slabs, 3 runs (at most 112 atoms): from 22 s (1 face) to 61 s (7 faces) on 16 vCPUs (AMD EPYC), summing to 1.8 min.", "r²SCAN relaxation in a fixed cell (16 atoms, 140 k-points, cell with vacuum, 5 steps): 26 s on 4 vCPUs (AMD EPYC 9R45).", "r²SCAN single point (16 atoms, 280 k-points, cell with vacuum): 50 s on 16 vCPUs (Intel Xeon).", "r²SCAN single point (2 atoms, 9,520 k-points): 15 s on 4 vCPUs (Intel Xeon 6975P-C).", "r²SCAN relaxation in a fixed cell, 3 runs (cell with vacuum, 5 steps): from 11 s (12 atoms, 196 k-points) to 48 s (40 atoms, 60 k-points) on 16 vCPUs (AMD EPYC), summing to 74 s.", "r²SCAN single point, 4 runs: from 10 s (2 atoms, 9,600 k-points) to 39 s (4 atoms, 4,592 k-points) on 4 vCPUs (AMD EPYC), summing to 1.7 min.", "r²SCAN single point, 2 runs (cell with vacuum): 10 s (20 atoms, 196 k-points) and 40 s (40 atoms, 112 k-points) on 16 vCPUs (AMD EPYC).", "Together these used 86 vCPU-minutes.", "These runs were for 4 cuts of its faces together."]}}